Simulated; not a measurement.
{"material": "amorphous SiO₂/largely crystalline HfO₂ with an oxide layer of 75% Ac and 25% Pb", "family": "dipole layers between amorphous silica and largely crystalline hafnia", "design": {"dopant": "Pb", "codopant": "Ac", "share": 75}, "added_cations_1e14_per_cm2": {"Ac": 5.44, "Pb": 1.81}, "method": "Learned potentials made this structure. NEP89 quenched the two films, and PET-MAD relaxed them, and then, with every mass set to 25 u, melted the middle of the stack at 5000 K, held it at 3200 K for 4.5 ps, cooled it to 1400 K in 9 ps and then to 100 K, and relaxed it. r²SCAN at 500 eV (PAW, Γ point, dipole correction) then relaxed it for up to 12 steps, towards 0.12 eV/Å. Atoms tagged 0 stayed where the potentials put them, and those tagged 2 moved as one body. The undoped stacks' and crystalline oxides' values were calculated beforehand in the DFT code, with the same PAW files. A threshold shift is the vacuum step of a blank, which is the same stack with a layer of HfO₂, less this stack's.", "check_against_measurements": "This method missed its check: for six elements, differences between mean shifts were 0.32 V off, where 0.25 was allowed and predicting no change gives 0.44. That supports a large change's direction, and not its size. The other quantities are unchecked. No measured shift was compared for Ac. No measured shift was compared for Pb.", "limits": "There is no silicon channel, gate metal or fixed charge, and the layer was put at the interface by hand. The potentials have no explicit long-range electrostatics. PET-MAD's energies favour large dipoles more than r²SCAN's do, so it probably exaggerates differences between layers. The slab's free faces can set its gap. The melt's height is fixed by an assumed volume for each oxide, which the added thickness mostly repeats.", "note": "This is one small glass. Its step scatters from glass to glass by 0.6 to 1.2 V, depending on the layer, so only the mean of many is a prediction. A state's shares are as the DFT code divides it among the atoms, and another division would give other shares.", "zero_of_the_shifts": "The blank only adds HfO₂ to HfO₂, which should shift nothing, yet its vacuum step lies 0.26 ± 0.05 V from that of the stack with no layer, for an unknown cause. So the zero of these shifts is unsure by about that much, and those from the blank were mostly more negative than the measured ones.", "threshold_shift_of_all_cells_V": {"mean": -0.815, "standard_error": 0.072, "cells": 127, "mean_from_the_stack_with_no_layer": -0.549}, "r2SCAN": {"vacuum_step_hafnia_less_silica_eV": -1.403, "slab_gap_eV": 3.706, "highest_filled_state_shares": {"Si": 0.02, "O": 0.76, "Hf": 0.03, "Ac": 0.01, "Pb": 0.18}, "lowest_empty_state_shares": {"Si": 0.0, "O": 0.4, "Hf": 0.6, "Ac": 0.0, "Pb": 0.0}, "threshold_shift_V": -0.291, "largest_force_left_eV_per_angstrom": 0.1, "dopants": {"Ac": {"effective_coordination_number": 6.55, "oxygen_bond_angstrom": 2.593, "share_of_its_oxygens_on_Si": 0.6, "share_of_its_oxygens_on_Hf": 0.57}, "Pb": {"effective_coordination_number": 4.09, "oxygen_bond_angstrom": 2.416, "share_of_its_oxygens_on_Si": 0.62, "share_of_its_oxygens_on_Hf": 0.38}}, "Si_O_Si_bridges": 37, "oxygens_on_one_Si": 22, "O_O_bonds": 0}, "structure_from_the_learned_potentials": {"cell_angstrom": [10.5, 10.5, 30.0], "elements": "Si O O O O O Si O O O O O Si Si O Si O O O Si O O O Si O Si Si Si O O Si Si O Si Si Si O O O Si Si O Si O O Si O O O O O Si O Si O O O O Si O Si O Si O O O O O O O O O O O O O O O Hf Hf O O O O O Hf Hf Hf Hf O O O O O O O Hf O Hf Hf O Hf O Hf Hf O O O O O Hf O O O O O O Hf O O O Hf O O Hf Hf O Hf O O Hf O Hf Hf O Hf O O O O O O Hf Hf O O Ac O Ac Pb O Pb O Ac Ac O O O O O Ac Ac O", "tags": "1101111100111111100001001000011101100010000010000010101010100010111001111112221212212121112122112122222122211121121221121211111222122122111222111111111111111111111", "positions_angstrom": [[0.133, 2.987, 11.483], [9.607, 7.155, 15.026], [5.498, 1.942, 7.892], [1.783, 0.213, 12.428], [10.46, 2.814, 13.057], [3.616, 7.869, 10.126], [2.569, 6.786, 9.529], [9.829, 4.621, 15.991], [8.62, 5.064, 6.792], [3.021, 6.167, 8.098], [5.161, 9.004, 15.022], [7.06, 4.116, 11.283], [4.935, 8.604, 10.717], [6.523, 8.327, 15.521], [1.208, 0.533, 14.968], [5.113, 2.485, 14.684], [5.7, 7.804, 11.881], [2.45, 4.68, 5.889], [6.457, 4.384, 8.121], [3.416, 8.642, 6.353], [3.221, 0.674, 7.532], [8.17, 5.788, 9.425], [1.993, 8.897, 7.149], [6.089, 3.212, 7.07], [5.75, 5.446, 13.203], [8.752, 9.887, 7.414], [2.376, 6.126, 6.583], [6.188, 8.374, 7.904], [5.011, 3.895, 6.066], [3.74, 1.595, 9.975], [5.815, 4.119, 12.349], [2.813, 4.427, 11.708], [9.232, 0.253, 6.114], [8.353, 5.087, 10.906], [9.333, 8.742, 14.834], [0.744, 7.982, 7.676], [3.233, 3.182, 7.884], [9.786, 8.64, 7.586], [1.132, 7.524, 9.222], [7.53, 5.58, 7.908], [8.826, 3.444, 6.693], [0.48, 1.343, 7.732], [0.002, 1.269, 6.172], [3.533, 9.895, 5.323], [2.547, 5.603, 10.63], [3.462, 3.5, 6.285], [7.404, 2.807, 6.222], [4.726, 8.61, 7.286], [8.807, 0.345, 8.733], [3.287, 2.171, 5.378], [6.173, 8.905, 20.569], [3.953, 1.818, 8.434], [1.838, 3.144, 11.353], [2.821, 0.724, 5.926], [2.541, 4.947, 13.195], [9.991, 2.781, 5.765], [6.186, 2.969, 13.506], [9.069, 2.975, 8.235], [1.219, 9.918, 13.756], [6.768, 6.92, 7.486], [9.789, 1.638, 8.792], [0.836, 6.633, 6.745], [10.33, 3.673, 17.199], [7.237, 9.408, 7.24], [4.484, 9.992, 11.42], [10.3, 1.85, 10.327], [9.76, 4.27, 10.95], [3.229, 7.18, 5.672], [1.272, 0.677, 5.411], [9.735, 9.536, 16.172], [5.843, 1.648, 15.868], [6.057, 8.693, 9.501], [9.231, 5.447, 20.889], [7.15, 4.685, 17.1], [3.954, 1.689, 13.756], [10.131, 5.379, 24.628], [2.074, 5.385, 24.667], [7.642, 3.636, 22.859], [2.541, 2.052, 19.05], [0.926, 0.129, 24.248], [4.218, 3.256, 18.733], [10.168, 3.628, 22.671], [2.075, 8.878, 24.668], [4.274, 3.698, 15.361], [4.875, 5.391, 24.609], [9.965, 0.072, 20.463], [3.506, 8.883, 23.133], [10.13, 3.617, 20.578], [2.358, 8.729, 19.329], [6.214, 6.726, 15.47], [4.877, 1.89, 24.611], [1.433, 3.36, 20.108], [10.168, 7.13, 22.671], [4.916, 7.135, 22.651], [8.681, 10.452, 18.878], [9.167, 1.918, 20.957], [8.759, 5.386, 23.155], [3.657, 8.813, 21.023], [8.758, 1.886, 23.155], [0.926, 7.131, 24.25], [7.644, 7.138, 22.86], [6.166, 0.139, 24.243], [4.875, 8.888, 24.607], [0.597, 0.357, 16.979], [0.927, 3.63, 24.25], [2.388, 0.131, 22.85], [4.915, 3.634, 22.655], [6.222, 1.713, 20.41], [1.154, 6.948, 19.239], [3.684, 1.9, 20.98], [6.168, 3.637, 24.242], [6.859, 4.116, 19.806], [5.959, 10.424, 18.534], [7.315, 5.388, 24.672], [3.024, 6.366, 15.91], [2.39, 3.634, 22.853], [10.131, 8.887, 24.627], [7.413, 8.852, 18.946], [6.375, 6.783, 19.1], [2.077, 1.88, 24.667], [8.946, 7.26, 18.805], [6.168, 7.138, 24.24], [4.229, 5.343, 20.914], [3.798, 7.401, 18.822], [4.918, 7.212, 20.496], [7.842, 5.451, 18.77], [0.735, 0.847, 19.096], [3.507, 1.883, 23.136], [7.318, 1.89, 24.677], [7.64, 0.14, 22.861], [3.438, 1.073, 11.843], [7.315, 8.89, 24.673], [3.506, 5.386, 23.135], [4.999, 0.126, 20.443], [2.387, 7.133, 22.848], [8.758, 8.889, 23.154], [8.834, 8.856, 20.949], [9.49, 4.009, 18.603], [2.102, 8.631, 14.119], [4.914, 0.136, 22.654], [10.135, 1.88, 24.624], [10.166, 0.127, 22.668], [10.162, 7.312, 20.485], [5.107, 3.451, 20.574], [3.369, 0.112, 19.178], [2.282, 1.57, 17.077], [4.601, 5.314, 17.237], [9.932, 2.121, 16.887], [0.906, 6.833, 16.711], [4.29, 10.434, 16.66], [8.416, 6.211, 12.089], [7.896, 8.346, 11.764], [0.843, 9.054, 20.646], [7.958, 5.285, 14.625], [7.272, 1.896, 18.11], [1.63, 9.152, 17.492], [1.391, 4.076, 17.279], [10.139, 9.4, 13.564], [4.347, 3.754, 11.651], [7.086, 8.683, 16.971], [3.947, 7.096, 13.828], [1.786, 3.024, 14.784], [7.722, 8.747, 14.403]]}, "structure_after_r2SCAN": {"cell_angstrom": [10.5, 10.5, 30.0], "elements": "Si O O O O O Si O O O O O Si Si O Si O O O Si O O O Si O Si Si Si O O Si Si O Si Si Si O O O Si Si O Si O O Si O O O O O Si O Si O O O O Si O Si O Si O O O O O O O O O O O O O O O Hf Hf O O O O O Hf Hf Hf Hf O O O O O O O Hf O Hf Hf O Hf O Hf Hf O O O O O Hf O O O O O O Hf O O O Hf O O Hf Hf O Hf O O Hf O Hf Hf O Hf O O O O O O Hf Hf O O Ac O Ac Pb O Pb O Ac Ac O O O O O Ac Ac O", "tags": "1101111100111111100001001000011101100010000010000010101010100010111001111112221212212121112122112122222122211121121221121211111222122122111222111111111111111111111", "positions_angstrom": [[0.137, 2.976, 11.413], [9.366, 7.134, 14.764], [5.498, 1.942, 7.892], [1.694, -0.102, 12.18], [10.385, 2.886, 12.969], [3.622, 7.696, 10.214], [2.519, 6.731, 9.525], [10.103, 4.662, 15.765], [8.62, 5.064, 6.792], [3.021, 6.167, 8.098], [4.99, 8.949, 14.72], [7.156, 4.042, 11.103], [4.949, 8.508, 10.708], [6.376, 8.309, 15.205], [1.056, 0.495, 14.638], [5.086, 2.405, 14.41], [5.77, 7.722, 11.821], [2.45, 4.68, 5.889], [6.457, 4.384, 8.121], [3.416, 8.642, 6.353], [3.221, 0.674, 7.532], [8.218, 5.828, 9.37], [1.993, 8.897, 7.149], [6.089, 3.212, 7.07], [5.776, 5.336, 12.98], [8.752, 9.887, 7.414], [2.376, 6.126, 6.583], [6.188, 8.374, 7.904], [5.011, 3.895, 6.066], [3.762, 1.519, 9.955], [5.829, 4.044, 12.082], [2.836, 4.308, 11.503], [9.232, 0.253, 6.114], [8.431, 5.049, 10.802], [9.145, 8.723, 14.568], [0.744, 7.982, 7.676], [3.233, 3.182, 7.884], [9.786, 8.64, 7.586], [1.127, 7.541, 9.219], [7.53, 5.58, 7.908], [8.826, 3.444, 6.693], [0.48, 1.343, 7.732], [0.002, 1.269, 6.172], [3.533, 9.895, 5.323], [2.345, 5.465, 10.487], [3.462, 3.5, 6.285], [7.404, 2.807, 6.222], [4.726, 8.61, 7.286], [8.807, 0.345, 8.733], [3.287, 2.171, 5.378], [6.112, 8.972, 20.246], [3.953, 1.818, 8.434], [1.856, 2.987, 11.283], [2.821, 0.724, 5.926], [2.614, 4.831, 12.986], [9.991, 2.781, 5.765], [6.109, 2.82, 13.172], [9.069, 2.975, 8.235], [1.053, 9.77, 13.554], [6.768, 6.92, 7.486], [9.789, 1.638, 8.792], [0.836, 6.633, 6.745], [10.316, 3.623, 16.984], [7.237, 9.408, 7.24], [4.448, 9.872, 11.392], [10.274, 1.796, 10.323], [9.858, 4.268, 10.767], [3.229, 7.18, 5.672], [1.272, 0.677, 5.411], [9.653, 9.481, 15.886], [5.848, 1.543, 15.551], [6.032, 8.677, 9.481], [9.168, 5.509, 20.541], [7.215, 4.7, 16.811], [3.858, 1.618, 13.56], [10.101, 5.446, 24.283], [2.044, 5.452, 24.322], [7.612, 3.704, 22.514], [2.413, 2.192, 18.624], [0.896, 0.196, 23.903], [4.173, 3.276, 18.373], [10.139, 3.696, 22.325], [2.045, 8.945, 24.322], [4.333, 3.638, 15.128], [4.846, 5.458, 24.264], [9.894, 0.148, 20.092], [3.477, 8.95, 22.788], [10.095, 3.658, 20.262], [2.316, 8.809, 19.001], [6.117, 6.705, 15.172], [4.847, 1.957, 24.266], [1.406, 3.386, 19.94], [10.138, 7.198, 22.326], [4.887, 7.202, 22.305], [8.639, 10.478, 18.512], [9.108, 1.972, 20.64], [8.729, 5.454, 22.81], [3.597, 8.877, 20.694], [8.729, 1.954, 22.81], [0.897, 7.198, 23.904], [7.614, 7.206, 22.514], [6.137, 0.206, 23.897], [4.846, 8.955, 24.262], [0.495, 0.369, 16.63], [0.898, 3.697, 23.904], [2.358, 0.198, 22.504], [4.886, 3.701, 22.309], [6.151, 1.791, 20.089], [1.129, 7.017, 18.926], [3.627, 1.963, 20.657], [6.139, 3.705, 23.897], [6.745, 4.198, 19.463], [5.905, 10.478, 18.235], [7.286, 5.455, 24.327], [2.878, 6.122, 15.619], [2.361, 3.701, 22.507], [10.102, 8.954, 24.282], [7.33, 8.903, 18.603], [6.352, 6.836, 18.799], [2.048, 1.947, 24.322], [8.915, 7.322, 18.46], [6.139, 7.205, 23.894], [4.153, 5.418, 20.579], [3.783, 7.512, 18.468], [4.87, 7.286, 20.141], [7.833, 5.504, 18.5], [0.639, 0.98, 18.746], [3.478, 1.95, 22.79], [7.289, 1.957, 24.332], [7.61, 0.207, 22.516], [3.304, 0.888, 11.755], [7.286, 8.957, 24.328], [3.477, 5.453, 22.79], [4.93, 0.208, 20.087], [2.358, 7.201, 22.503], [8.728, 8.956, 22.808], [8.783, 8.921, 20.621], [9.422, 4.011, 18.322], [1.803, 8.448, 14.092], [4.885, 0.204, 22.309], [10.106, 1.947, 24.278], [10.137, 0.194, 22.323], [10.12, 7.384, 20.124], [5.013, 3.505, 20.223], [3.286, 0.206, 18.846], [2.246, 1.47, 16.67], [4.604, 5.368, 16.976], [9.792, 2.134, 16.557], [0.823, 7.02, 16.304], [4.221, 10.417, 16.392], [8.483, 6.142, 11.995], [7.959, 8.283, 11.593], [0.775, 9.146, 20.28], [7.948, 5.168, 14.391], [7.211, 1.981, 17.776], [1.55, 9.231, 17.205], [1.392, 3.707, 17.313], [9.96, 9.331, 13.276], [4.396, 3.822, 11.28], [6.94, 8.693, 16.653], [3.878, 6.983, 13.583], [1.804, 3.127, 14.656], [7.56, 8.816, 14.115]]}, "run_times": ["melt and quench of 2 cells with the learned potential PET-MAD, 64 runs (163 atoms): 2,033 to 6,212 s each on 4 vCPUs (AMD EPYC, Intel Xeon).", "r²SCAN relaxation, 128 runs (163 atoms): 341 to 1,994 s each on 16 vCPUs (AMD EPYC, Intel Xeon).", "HSE06 single point, 4 runs (163 atoms): 802 to 1,280 s each on 16 vCPUs (AMD EPYC, Intel Xeon)."]}